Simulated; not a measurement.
{"formula": "C16H12Mn3N2O16", "space_group": "P-1", "property": "altermagnetism and spin splitting", "method": {"name": "r²SCAN+rVV10", "program": "dft", "known_error": "Its classing of a given order agreed with a second analysis for all 137 antiferromagnets in our tests, so it is as sure as the calculated order and structure."}, "notes": ["The remaining notes are on the crystal's structure and ground state.", "Without a U, the gap in r²SCAN+rVV10 of a compound with moments on an open d shell can be several times too narrow.", "r²SCAN+rVV10 can choose the wrong magnetic order, or give one to a crystal that really has none."], "structure": {"cell": {"a": 6.324, "b": 8.391, "c": 9.785, "alpha": 109.7, "beta": 96.44, "gamma": 100.55}, "sites": [["N", "2i", 0.3136, 0.146, 0.5526], ["H", "2i", 0.0442, 0.3437, 0.1224], ["H", "2i", 0.1297, 0.7949, 0.6374], ["H", "2i", 0.2084, 0.7244, 0.9277], ["H", "2i", 0.2066, 0.8295, 0.216], ["H", "2i", 0.4476, 0.2462, 0.1197], ["H", "2i", 0.5147, 0.6419, 0.9782], ["Mn", "1a", 0, 0, 0], ["Mn", "2i", 0.4299, 0.4393, 0.6733], ["C", "2i", 0.0839, 0.5947, 0.3442], ["C", "2i", 0.1613, 0.788, 0.4181], ["C", "2i", 0.1753, 0.8692, 0.5691], ["C", "2i", 0.2189, 0.8885, 0.3346], ["C", "2i", 0.255, 0.0484, 0.6316], ["C", "2i", 0.2819, 0.1459, 0.7943], ["C", "2i", 0.2907, 0.0677, 0.4066], ["C", "2i", 0.3492, 0.1851, 0.3238], ["O", "2i", 0.0692, 0.7494, 0.9546], ["O", "2i", 0.0997, 0.4776, 0.6425], ["O", "2i", 0.2123, 0.5183, 0.2701], ["O", "2i", 0.2264, 0.0593, 0.872], ["O", "2i", 0.2882, 0.121, 0.1852], ["O", "2i", 0.3625, 0.3079, 0.8398], ["O", "2i", 0.4581, 0.3377, 0.3994], ["O", "2i", 0.4493, 0.654, 0.887]], "relaxed_in": "r²SCAN+rVV10", "starting_structure": "a measured one from the Crystallography Open Database"}, "values": {"is_altermagnet": false, "largest_spin_moment_within_a_sphere_μB": 4.25}, "ground_state": {"method": "r²SCAN+rVV10", "program": "dft", "energy_above_hull_meV_per_atom": 145, "magnetic_order": "antiferromagnetic"}, "notes_on_the_results": {"notes": ["In the calculated order, spins are opposed in all of the Mn2–Mn2 pairs at 4.00 Å and in none of the Mn1–Mn2 pairs at 5.14 Å. An element's sites are numbered as they come in the structure. The real crystal's pattern can be another.", "It isn't an altermagnet, since a translation takes one spin's atoms to the other's, which makes the two spins' bands the same at every k-point. None of the orders that were searched is one."]}}